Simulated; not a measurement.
{"material": "amorphous Al₅₃Ca₂₉Si₁₈ oxide", "family": "silicate glasses and oxynitrides", "design": {"base": "Al", "second": "Si", "second_percent": 18, "third": "Ca", "third_percent": 29, "fourth": null, "fourth_percent": 0, "nitrogen": 0}, "nominal_atomic_percent": {"Al": 21.68, "Ca": 11.86, "O": 59.1, "Si": 7.36}, "method": "One cell of this glass, which learned potentials quenched from the melt and DFT then relaxed. One cell's values scatter about the glass's. Springs kept the hot anions from pairing. So fast a quench leaves more disorder than a real glass has, and the composition may really crystallise or unmix. VASP then calculated the cells in r²SCAN+rVV10 at one k-point, without spin. A cell counts as relaxed if no force is over 0.15 eV/Å. A learned potential proposes how the ions follow a strain or a field, and directions in which it slides are pinned. That can leave one cell's modulus a fifth too high. The moduli are Voigt's averages, an upper bound. Neighbours are counted within 1.32 times the cation's usual distance to its three nearest anions, and their means are over the cations. The mean bond length averages each kind of bond's median. The formation energy is from the elements' crystals and molecules, whose runs had their own cutoff and k-meshes, with no correction. The electrons' responses are plain r²SCAN's. The spectrum is of independent electrons on a finer mesh, with the empty bands raised by HSE06's shift. Tauc's line is fitted where α is 30,000 to 200,000 per cm, and no gap is given where it ends well below the cells' lowest transitions. The index is at 633 nm, from ε∞ in a finite field, with that spectrum's dispersion.", "check_against_measurements": {"summary": "Against measurements on dense films and bulk glasses of oxides and oxynitrides, this method's mean error, and its root-mean-square error in a change, were: density 1% low and 5% (45 cases); Young's modulus 18% low and 21% (29 cases); index 1% high and 3% (34 cases); dielectric constant κ 3% low and 37% (76 cases); Tauc gap 13% low and 23% (31 cases, and 1 with no value). Over amorphous materials of all sorts, they were 1% high and 2% for 50 bond lengths, and 1% high and 13% for 53 coordination numbers. No formation energy or thermal conductivity was compared.", "properties": {"density": {"bar": "met", "least_change_taken_as_resolved": "12%"}, "Young's modulus": {"bar": "missed, with an error in a change of 21% (23% among films), against a bar of 11% and 64% for predicting no change", "least_change_taken_as_resolved": "26%"}, "refractive index": {"bar": "missed, with an error in a change of 4.1% among films, against a bar of 3.5% and 19% for predicting no change", "least_change_taken_as_resolved": "7%"}, "dielectric constant κ": {"bar": "missed, with an error in a change of 37% (45% among films), against a bar of 15% and 90% for predicting no change", "least_change_taken_as_resolved": "45%"}, "Tauc gap": {"bar": "missed, with an error in a change of 23%, against a bar of 9% and 39% for predicting no change", "least_change_taken_as_resolved": "26%"}, "mean bond length": {"bar": "missed, with an error in a change of 2.7% among films, against a bar of 2% and 22% for predicting no change", "least_change_taken_as_resolved": "4%"}, "mean coordination number": {"bar": "missed, with an error in a change of 13% (15% among films), against a bar of 10% and 69% for predicting no change", "least_change_taken_as_resolved": "17%"}}}, "atoms_in_the_cell": {"Al": 22, "Ca": 12, "O": 61, "Si": 8}, "density_g_per_cm3": 2.976, "mean_coordination": 4.857, "mean_bond_length_angstrom": 1.993, "formation_energy_ev_per_atom": -3.242, "static_dielectric_constant": 10.445, "refractive_index": 1.669, "tauc_gap_ev": 5.684, "electronic_dielectric_constant": 2.739, "hse06_gap_between_levels_at_gamma_ev": 5.398, "failures": ["It gave no elastic constants. They came out unstable, which this method's noise can cause."], "structure_from_the_learned_potential": {"cubic_cell_side_angstrom": 10.851, "positions_angstrom": {"Al": [[7.159, 9.646, 3.928], [0.131, 3.457, 3.092], [7.45, 10.378, 9.065], [2.064, 5.994, 3.626], [5.898, 2.727, 3.16], [5.221, 8.796, 5.261], [0.899, 0.551, 2.539], [3.349, 10.209, 0.472], [2.122, 8.749, 9.229], [9.886, 8.252, 8.977], [5.008, 0.912, 9.214], [0.756, 2.045, 8.933], [4.724, 8.704, 8.556], [1.497, 6.49, 0.891], [0.538, 3.859, 0.284], [7.158, 7.613, 7.667], [9.516, 5.984, 10.837], [6.185, 10.812, 1.316], [9.137, 1.877, 7.676], [9.125, 10.13, 6.71], [5.699, 6.043, 9.896], [6.852, 5.033, 1.425]], "Ca": [[6.439, 5.709, 4.999], [9.759, 6.378, 4.86], [1.918, 8.708, 6.107], [0.764, 1.811, 5.648], [8.87, 1.866, 0.517], [9.177, 4.842, 7.99], [8.865, 8.319, 1.436], [3.098, 2.441, 1.192], [4.574, 7.599, 2.331], [3.853, 0.097, 3.685], [3.836, 3.504, 7.955], [6.348, 1.445, 6.129]], "O": [[0.573, 5.075, 3.577], [4.158, 5.373, 9.309], [1.55, 2.675, 10.337], [2.615, 0.35, 5.647], [0.276, 10.537, 3.949], [6.848, 4.897, 9.178], [10.754, 5.155, 6.424], [2.037, 6.893, 10.061], [1.806, 4.767, 1.045], [8.262, 6.038, 1.209], [10.239, 4.611, 10.096], [9.935, 2.68, 4.317], [7.115, 3.493, 0.493], [10.366, 8.891, 5.912], [2.127, 5.214, 7.828], [2.057, 1.658, 7.832], [1.487, 9.903, 10.504], [4.469, 1.224, 7.471], [7.19, 0.245, 10.667], [6.087, 7.548, 9.113], [5.668, 8.38, 6.886], [7.881, 6.488, 6.613], [9.664, 9.395, 10.329], [2.974, 9.94, 7.914], [10.564, 2.912, 7.877], [5.616, 2.573, 9.264], [10.291, 3.241, 1.518], [5.724, 10.2, 8.794], [3.67, 8.71, 4.561], [5.555, 1.462, 2.026], [2.339, 7.128, 2.304], [3.291, 7.563, 8.012], [5.845, 10.447, 4.841], [10.192, 0.612, 6.852], [5.603, 6.11, 0.766], [7.26, 2.277, 4.183], [1.367, 2.168, 3.091], [1.862, 6.5, 5.385], [7.877, 0.501, 7.645], [3.721, 8.904, 10.105], [8.261, 2.877, 6.426], [0.613, 8.459, 8.333], [9.015, 6.824, 9.347], [2.465, 0.137, 1.87], [10.696, 7.022, 0.767], [10.527, 0.19, 1.306], [4.903, 4.209, 6.032], [8.266, 2.637, 9.163], [2.311, 3.838, 5.696], [7.445, 10.013, 2.275], [10.477, 0.873, 9.662], [4.778, 9.747, 1.543], [8.395, 9.003, 8.039], [6.387, 8.008, 4.125], [9.64, 8.275, 3.462], [3.616, 5.161, 3.824], [4.314, 2.582, 4.093], [8.337, 4.731, 4.479], [8.544, 10.162, 4.942], [3.899, 0.841, 10.513], [6.141, 4.424, 2.886]], "Si": [[2.884, 6.236, 8.848], [3.01, 0.528, 7.181], [10.832, 10.496, 10.658], [6.951, 3.379, 9.725], [8.484, 3.187, 4.824], [10.023, 9.471, 4.427], [3.807, 3.945, 4.868], [1.464, 5.203, 6.302]]}}, "structure_relaxed_by_dft": {"cubic_cell_side_angstrom": 10.828, "positions_angstrom": {"Al": [[7.15, 9.642, 3.915], [0.151, 3.44, 3.086], [7.478, 10.321, 9.073], [2.04, 5.986, 3.614], [5.866, 2.722, 3.172], [5.204, 8.77, 5.231], [0.896, 0.543, 2.522], [3.348, 10.165, 0.461], [2.116, 8.703, 9.202], [9.848, 8.231, 8.925], [5.07, 0.888, 9.218], [0.792, 2.076, 8.891], [4.702, 8.685, 8.523], [1.466, 6.518, 0.891], [0.562, 3.864, 0.269], [7.119, 7.582, 7.637], [9.481, 6.001, 10.815], [6.148, 10.813, 1.318], [9.142, 1.878, 7.669], [9.109, 10.112, 6.705], [5.679, 6.024, 9.888], [6.844, 5.029, 1.452]], "Ca": [[6.405, 5.696, 5.002], [9.699, 6.382, 4.849], [1.92, 8.677, 6.084], [0.782, 1.77, 5.625], [8.844, 1.849, 0.546], [9.149, 4.833, 7.981], [8.85, 8.36, 1.42], [3.131, 2.416, 1.161], [4.542, 7.566, 2.34], [3.831, 0.088, 3.671], [3.822, 3.463, 7.977], [6.358, 1.413, 6.129]], "O": [[0.546, 5.066, 3.578], [4.143, 5.338, 9.311], [1.624, 2.749, 10.256], [2.635, 0.314, 5.636], [0.292, 10.523, 3.949], [6.84, 4.891, 9.174], [10.699, 5.193, 6.424], [2.022, 6.878, 10.037], [1.78, 4.801, 1.069], [8.246, 6.047, 1.226], [10.225, 4.632, 10.089], [9.922, 2.661, 4.303], [7.126, 3.489, 0.516], [10.342, 8.868, 5.895], [2.108, 5.177, 7.82], [2.071, 1.627, 7.8], [1.459, 9.864, 10.455], [4.497, 1.203, 7.47], [7.115, 0.28, 10.634], [6.059, 7.52, 9.088], [5.635, 8.339, 6.853], [7.855, 6.458, 6.588], [9.561, 9.462, 10.207], [3.02, 9.884, 7.898], [10.568, 2.927, 7.831], [5.629, 2.562, 9.259], [10.323, 3.174, 1.496], [5.749, 10.144, 8.765], [3.66, 8.664, 4.515], [5.485, 1.474, 2.023], [2.294, 7.147, 2.311], [3.281, 7.521, 7.991], [5.823, 10.423, 4.827], [10.2, 0.599, 6.865], [5.586, 6.087, 0.782], [7.244, 2.254, 4.167], [1.391, 2.149, 3.094], [1.862, 6.478, 5.379], [7.893, 0.492, 7.664], [3.711, 8.86, 10.091], [8.247, 2.853, 6.413], [0.607, 8.439, 8.3], [8.964, 6.822, 9.328], [2.45, 0.123, 1.835], [10.656, 7.092, 0.716], [10.486, 0.128, 1.312], [4.857, 4.223, 6.055], [8.281, 2.643, 9.154], [2.27, 3.818, 5.683], [7.437, 10.054, 2.27], [10.492, 0.952, 9.687], [4.769, 9.717, 1.547], [8.361, 8.954, 7.976], [6.392, 8.0, 4.1], [9.596, 8.279, 3.445], [3.586, 5.144, 3.815], [4.305, 2.57, 4.128], [8.309, 4.715, 4.462], [8.527, 10.165, 4.939], [3.907, 0.812, 10.473], [6.113, 4.416, 2.901]], "Si": [[2.87, 6.199, 8.835], [3.044, 0.502, 7.169], [10.796, 10.487, 10.611], [6.959, 3.374, 9.72], [8.469, 3.171, 4.811], [10.001, 9.466, 4.416], [3.776, 3.938, 4.878], [1.436, 5.185, 6.297]]}}, "run_times": ["melt and quench on the learned potential PET-MAD-S 1.6 (with VASP's single points, to correct its pressure), 6 runs (100 to 103 atoms): 5,987 to 9,969 s each on 4 vCPUs (AMD EPYC).", "r²SCAN+rVV10 relaxation in VASP, 6 runs (100 to 103 atoms): 348 to 659 s each on 16 vCPUs (AMD EPYC, Intel Xeon).", "r²SCAN response to a field in VASP, 4 runs (100 to 103 atoms): 1,332 to 3,931 s each on 16 vCPUs (AMD EPYC).", "r²SCAN+rVV10 force constants in VASP, 4 runs (100 to 103 atoms): 537 to 969 s each on 16 vCPUs (AMD EPYC).", "r²SCAN+rVV10 elastic constants in VASP, 5 runs (100 to 103 atoms): 843 to 1,087 s each on 16 vCPUs (AMD EPYC, Intel Xeon).", "HSE06 levels in VASP, 4 runs (100 to 103 atoms): 160 to 256 s each on 16 vCPUs (AMD EPYC).", "r²SCAN optical spectrum in VASP, 4 runs (100 to 103 atoms): 427 to 1,326 s each on 16 vCPUs (AMD EPYC, Intel Xeon).", "r²SCAN+rVV10 elastic constants in VASP, with no result: 729 s on 16 vCPUs (Intel Xeon)."]}